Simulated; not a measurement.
{"formula": "CsRb3I4", "space_group": "Pm-3m", "property": "spin–orbit splittings at the band edges", "method": {"name": "r²SCAN with spin–orbit coupling", "program": "dft", "known_error": "In our tests on 11 semiconductors with no atom heavier than tellurium, r²SCAN's split-off energies were typically 5% under the measured ones (in Carrier and Wei, arXiv:cond-mat/0403409), while its gaps are usually too narrow, and its spin splittings have had only one test against measurement (Sakano et al., arXiv:1205.3005)."}, "notes": ["The bands, and so the gap, were made self-consistent with spin–orbit coupling, with no atom moved.", "The crystal has an inversion, which with time reversal keeps every level twofold, so no band's spins are split.", "The remaining notes are on the crystal's structure and ground state.", "The gap of a halide in r²SCAN+rVV10 is typically 25 to 35% too narrow, by our tests.", "With spin–orbit coupling a gap in r²SCAN+rVV10 is usually too narrow, so it needn't be nearer the real one than the gap without."], "values": {"r²SCAN_gap_without_the_coupling_eV": 4.47, "r²SCAN_gap_with_the_coupling_eV": 4.17, "valence_top_at": "Γ", "conduction_bottom_at": "Γ", "valence_spin_splitting_meV": 0, "valence_spin_splitting_coefficient_α_eV_Å": 0, "conduction_spin_splitting_meV": 0, "conduction_spin_splitting_coefficient_α_eV_Å": 0}, "structure": {"cell": {"a": 7.413}, "sites": [["Cs", "1a", 0, 0, 0], ["Rb", "3c", 0, 0.5, 0.5], ["I", "1b", 0.5, 0.5, 0.5], ["I", "3d", 0.5, 0, 0]], "relaxed_in": "r²SCAN+rVV10", "starting_structure": "a calculated one from the Alexandria database"}, "ground_state": {"method": "r²SCAN+rVV10", "program": "dft", "energy_above_hull_meV_per_atom": 18, "magnetic_order": "none"}, "notes_on_the_results": {"notes": ["Without the coupling, the valence edge at Γ is a threefold level. With it, the second pair of levels there lies under 1 meV lower than the first, and the third 197 meV lower. The closest fit to one threefold level has a split-off energy of 197 meV. That doesn't count as a value, since without the coupling another level lies only 168 meV beyond it, and may be among those pairs.", "Without the coupling, the conduction edge isn't a threefold level that lies clear of the other bands, so it gets no split-off energy."]}, "run_times": {"this_property": ["r²SCAN single point, 2 runs (8 atoms): 5 s (3×3×3 k-mesh) and 6 s (5×5×5 k-mesh) on 4 vCPUs (AMD EPYC).", "r²SCAN single point with band energies, 2 runs (8 atoms, 3×3×3 k-mesh): 5 s (bands at 2 k-points) and 7 s (bands at 14 k-points) on 4 vCPUs (AMD EPYC).", "r²SCAN+SOC single point with band energies (8 atoms, 3×3×3 k-mesh, with a search for the band edges over many further k-points): 9 s on 16 vCPUs (Intel Xeon).", "Together these used 3.9 vCPU-minutes."]}}